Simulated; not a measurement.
{"material": "amorphous SiO₂/largely crystalline HfO₂ with an oxide layer of 75% V and 25% Sr", "family": "dipole layers between amorphous silica and largely crystalline hafnia", "design": {"dopant": "V", "codopant": "Sr", "share": 25}, "added_cations_1e14_per_cm2": {"Sr": 1.81, "V": 5.44}, "method": "Learned potentials made this structure. NEP89 quenched the two films, and PET-MAD relaxed them, and then, with every mass set to 25 u, melted the middle of the stack at 5000 K, held it at 3200 K for 4.5 ps, cooled it to 1400 K in 9 ps and then to 100 K, and relaxed it. r²SCAN at 500 eV (PAW, Γ point, dipole correction) then relaxed it for up to 12 steps, towards 0.12 eV/Å. Atoms tagged 0 stayed where the potentials put them, and those tagged 2 moved as one body. The undoped stacks' and crystalline oxides' values were calculated beforehand in the DFT code, with the same PAW files. A threshold shift is the vacuum step of a blank, which is the same stack with a layer of HfO₂, less this stack's.", "check_against_measurements": "This method missed its check: for six elements, differences between mean shifts were 0.32 V off, where 0.25 was allowed and predicting no change gives 0.44. That supports a large change's direction, and not its size. The other quantities are unchecked. Measured with Sr alone, in other stacks: the most negative of five caps of unknown dose (Kirsch et al., Applied Physics Letters, 2008), whose shifts were 0.25 to 0.6 V in size (Sivasubramani et al., VLSI Symposium 2007). No measured shift was compared for V.", "limits": "There is no silicon channel, gate metal or fixed charge, and the layer was put at the interface by hand. The potentials have no explicit long-range electrostatics. PET-MAD's energies favour large dipoles more than r²SCAN's do, so it probably exaggerates differences between layers. The slab's free faces can set its gap. The melt's height is fixed by an assumed volume for each oxide, which the added thickness mostly repeats.", "note": "This is one small glass. Its step scatters from glass to glass by 0.6 to 1.2 V, depending on the layer, so only the mean of many is a prediction. A state's shares are as the DFT code divides it among the atoms, and another division would give other shares.", "zero_of_the_shifts": "The blank only adds HfO₂ to HfO₂, which should shift nothing, yet its vacuum step lies 0.26 ± 0.05 V from that of the stack with no layer, for an unknown cause. So the zero of these shifts is unsure by about that much, and those from the blank were mostly more negative than the measured ones.", "threshold_shift_of_all_cells_V": {"mean": -0.378, "standard_error": 0.071, "cells": 126, "mean_from_the_stack_with_no_layer": -0.111}, "r2SCAN": {"vacuum_step_hafnia_less_silica_eV": -2.038, "slab_gap_eV": 0.922, "highest_filled_state_shares": {"O": 0.94, "Si": 0.04, "Hf": 0.0, "V": 0.0, "Sr": 0.02}, "lowest_empty_state_shares": {"O": 0.23, "Si": 0.0, "Hf": 0.02, "V": 0.75, "Sr": 0.0}, "threshold_shift_V": 0.358, "largest_force_left_eV_per_angstrom": 0.101, "dopants": {"Sr": {"effective_coordination_number": 4.63, "oxygen_bond_angstrom": 2.52, "share_of_its_oxygens_on_Si": 0.36, "share_of_its_oxygens_on_Hf": 0.36}, "V": {"effective_coordination_number": 3.99, "oxygen_bond_angstrom": 1.735, "share_of_its_oxygens_on_Si": 0.09, "share_of_its_oxygens_on_Hf": 0.7}}, "Si_O_Si_bridges": 45, "oxygens_on_one_Si": 6, "O_O_bonds": 0}, "structure_from_the_learned_potentials": {"cell_angstrom": [10.5, 10.5, 30.0], "elements": "O O Si O O Si O Si Si O O O Si O O O O O O O O O O Si O O O O O Si Si O Si Si O O O O Si O O O O Si Si O Si Si Si O O Si Si O Si O O O Si O O O Si O Si O O Si O O O Si O O Hf O O O Hf O Hf O O O O O O Hf O O Hf O O O O O Hf O Hf O Hf O Hf O Hf Hf O Hf Hf Hf O Hf O O Hf O O Hf O Hf O Hf O O O O O O O O Hf Hf O Hf O O O O Hf O Hf O O O O V O V O O Sr O V Sr O O O V O V O O O O V O O O O", "tags": "1011100100000111101111000110011001011110001000101000001011010010000110101212212112111221121111211222112222122221212121221122122111121112222112121111111111111111111111111", "positions_angstrom": [[6.641, 6.948, 11.103], [4.267, 9.809, 8.88], [2.509, 2.752, 10.591], [9.9, 0.229, 11.647], [3.293, 1.518, 9.848], [1.011, 0.326, 6.832], [6.202, 9.382, 6.959], [8.318, 0.122, 12.043], [4.406, 6.244, 7.301], [1.91, 1.123, 5.731], [3.037, 5.492, 7.692], [6.726, 3.792, 5.272], [10.164, 8.204, 6.72], [1.044, 6.749, 10.291], [8.107, 10.229, 13.628], [1.286, 1.993, 11.384], [8.924, 3.818, 11.218], [7.624, 4.59, 7.69], [1.91, 10.021, 10.629], [4.332, 0.223, 17.045], [2.631, 5.928, 12.125], [3.419, 3.484, 11.686], [8.337, 10.475, 7.95], [10.288, 6.881, 9.261], [7.386, 8.302, 8.998], [1.973, 3.815, 9.462], [7.75, 9.317, 11.293], [5.408, 3.419, 7.553], [9.9, 5.67, 8.255], [1.007, 0.422, 11.665], [6.489, 6.171, 12.511], [10.489, 1.35, 7.538], [3.357, 1.663, 6.258], [1.161, 6.533, 11.928], [8.288, 2.269, 6.618], [10.457, 5.597, 12.441], [2.919, 8.91, 14.704], [9.517, 3.49, 13.792], [7.741, 7.928, 10.488], [9.252, 4.658, 5.768], [2.946, 2.609, 7.539], [0.332, 9.541, 6.106], [5.189, 5.255, 12.395], [2.288, 4.052, 7.867], [7.985, 3.82, 6.299], [8.599, 2.178, 9.254], [7.891, 2.801, 10.551], [4.647, 9.438, 7.338], [2.856, 0.027, 9.369], [0.233, 6.815, 6.085], [1.908, 10.267, 8.057], [6.268, 4.406, 8.543], [8.918, 1.454, 7.856], [4.84, 5.424, 5.935], [3.646, 4.777, 12.689], [10.433, 8.205, 8.334], [1.408, 0.026, 13.214], [6.592, 3.667, 9.963], [7.622, 9.087, 7.613], [9.123, 7.123, 10.375], [4.16, 0.255, 6.485], [5.475, 5.844, 8.51], [9.217, 4.546, 12.666], [4.175, 7.852, 7.091], [10.364, 5.351, 6.723], [8.543, 8.26, 6.56], [1.026, 4.237, 6.866], [1.478, 9.053, 13.957], [3.493, 4.588, 14.243], [4.233, 2.712, 5.341], [7.583, 1.513, 11.551], [5.255, 3.833, 5.957], [5.632, 4.24, 20.992], [6.692, 0.792, 24.668], [7.558, 2.508, 20.657], [6.695, 4.291, 24.678], [1.44, 0.79, 24.669], [7.009, 1.166, 18.746], [2.736, 9.532, 24.3], [8.983, 7.283, 14.836], [6.912, 6.086, 20.579], [9.462, 2.54, 22.909], [7.377, 3.816, 18.643], [7.711, 9.839, 16.496], [3.284, 4.392, 17.544], [9.133, 7.792, 24.721], [6.74, 6.038, 22.716], [4.41, 4.267, 19.387], [7.086, 7.126, 16.425], [6.737, 9.542, 22.711], [1.517, 5.954, 20.666], [0.738, 0.708, 20.982], [5.52, 7.755, 21.06], [8.208, 4.52, 20.824], [6.741, 2.548, 22.714], [9.789, 7.867, 17.27], [9.356, 4.562, 18.962], [1.488, 6.036, 22.716], [2.739, 2.536, 24.302], [6.692, 7.793, 24.67], [7.121, 9.731, 20.669], [9.471, 2.568, 19.758], [7.988, 9.538, 24.295], [4.208, 9.534, 22.909], [0.074, 0.79, 23.195], [7.989, 2.538, 24.299], [5.555, 0.854, 20.95], [7.989, 6.038, 24.302], [2.737, 6.033, 24.304], [0.074, 7.788, 23.196], [3.882, 7.786, 24.727], [4.735, 0.697, 19.043], [3.887, 4.284, 24.728], [6.165, 3.728, 16.238], [5.323, 7.786, 23.199], [0.32, 7.811, 21.106], [4.211, 6.036, 22.916], [7.345, 8.614, 14.696], [1.44, 7.785, 24.672], [0.077, 4.289, 23.199], [2.724, 4.363, 20.388], [1.638, 9.418, 20.58], [9.133, 0.786, 24.72], [9.46, 9.54, 22.903], [5.119, 2.632, 18.432], [3.881, 0.78, 24.722], [1.491, 2.546, 22.715], [3.373, 9.85, 19.722], [0.274, 4.328, 21.11], [5.459, 9.231, 15.268], [4.46, 7.972, 19.316], [5.328, 4.288, 23.203], [8.216, 0.766, 21.232], [0.99, 2.589, 20.357], [4.12, 7.947, 17.203], [4.213, 2.538, 22.915], [1.487, 9.537, 22.713], [9.136, 4.287, 24.722], [5.322, 0.786, 23.197], [10.103, 0.387, 17.221], [9.511, 7.815, 19.435], [1.444, 4.288, 24.677], [2.766, 7.473, 20.276], [9.461, 6.039, 22.912], [2.06, 9.659, 16.994], [4.024, 9.305, 16.126], [5.818, 9.433, 19.05], [2.18, 3.05, 17.624], [1.826, 2.317, 16.228], [2.667, 2.002, 19.039], [10.187, 1.686, 14.899], [0.221, 6.115, 19.168], [8.292, 0.299, 17.675], [4.773, 5.716, 15.766], [8.156, 1.949, 16.718], [9.179, 5.091, 16.866], [0.601, 9.098, 18.919], [6.77, 2.804, 17.419], [6.299, 7.312, 13.669], [8.719, 6.676, 16.397], [0.36, 9.205, 15.183], [1.132, 7.928, 12.848], [5.262, 6.056, 19.076], [7.821, 5.374, 12.928], [0.474, 9.377, 17.002], [8.066, 7.892, 20.888], [0.728, 3.589, 18.402], [8.544, 9.657, 19.031], [8.168, 6.329, 18.954]]}, "structure_after_r2SCAN": {"cell_angstrom": [10.5, 10.5, 30.0], "elements": "O O Si O O Si O Si Si O O O Si O O O O O O O O O O Si O O O O O Si Si O Si Si O O O O Si O O O O Si Si O Si Si Si O O Si Si O Si O O O Si O O O Si O Si O O Si O O O Si O O Hf O O O Hf O Hf O O O O O O Hf O O Hf O O O O O Hf O Hf O Hf O Hf O Hf Hf O Hf Hf Hf O Hf O O Hf O O Hf O Hf O Hf O O O O O O O O Hf Hf O Hf O O O O Hf O Hf O O O O V O V O O Sr O V Sr O O O V O V O O O O V O O O O", "tags": "1011100100000111101111000110011001011110001000101000001011010010000110101212212112111221121111211222112222122221212121221122122111121112222112121111111111111111111111111", "positions_angstrom": [[6.624, 6.852, 11.032], [4.267, 9.809, 8.88], [2.48, 2.735, 10.568], [9.863, 0.137, 11.428], [3.286, 1.51, 9.844], [1.011, 0.326, 6.832], [6.202, 9.382, 6.959], [8.319, 0.091, 11.966], [4.406, 6.244, 7.301], [1.91, 1.123, 5.731], [3.037, 5.492, 7.692], [6.726, 3.792, 5.272], [10.164, 8.204, 6.72], [1.087, 6.741, 10.216], [8.23, 10.306, 13.572], [1.213, 1.969, 11.286], [8.921, 3.795, 11.203], [7.624, 4.59, 7.69], [1.922, 9.984, 10.589], [4.415, 0.373, 16.807], [2.714, 5.935, 12.007], [3.376, 3.432, 11.7], [8.337, 10.475, 7.95], [10.288, 6.881, 9.261], [7.386, 8.302, 8.998], [1.971, 3.82, 9.46], [7.665, 9.224, 11.382], [5.408, 3.419, 7.553], [9.9, 5.67, 8.255], [0.956, 0.391, 11.539], [6.497, 6.123, 12.467], [10.489, 1.35, 7.538], [3.357, 1.663, 6.258], [1.229, 6.514, 11.835], [8.288, 2.269, 6.618], [10.534, 5.566, 12.341], [2.957, 8.961, 14.504], [9.563, 3.563, 13.765], [7.717, 7.88, 10.478], [9.252, 4.658, 5.768], [2.946, 2.609, 7.539], [0.332, 9.541, 6.106], [5.225, 5.152, 12.461], [2.288, 4.052, 7.867], [7.985, 3.82, 6.299], [8.599, 2.178, 9.254], [7.878, 2.792, 10.536], [4.647, 9.438, 7.338], [2.865, 0.02, 9.351], [0.233, 6.815, 6.085], [1.908, 10.267, 8.057], [6.268, 4.406, 8.543], [8.918, 1.454, 7.856], [4.84, 5.424, 5.935], [3.632, 4.748, 12.654], [10.433, 8.205, 8.334], [1.331, 0.042, 13.1], [6.581, 3.664, 9.965], [7.622, 9.087, 7.613], [9.138, 7.134, 10.39], [4.16, 0.255, 6.485], [5.475, 5.844, 8.51], [9.259, 4.572, 12.608], [4.175, 7.852, 7.091], [10.364, 5.351, 6.723], [8.543, 8.26, 6.56], [1.026, 4.237, 6.866], [1.494, 9.059, 13.806], [3.376, 4.622, 14.198], [4.233, 2.712, 5.341], [7.571, 1.478, 11.5], [5.255, 3.833, 5.957], [5.705, 4.385, 20.724], [6.769, 0.942, 24.409], [7.638, 2.649, 20.407], [6.772, 4.441, 24.419], [1.517, 0.94, 24.41], [7.084, 1.314, 18.528], [2.813, 9.682, 24.041], [8.996, 7.351, 14.641], [6.986, 6.225, 20.322], [9.539, 2.689, 22.65], [7.459, 3.948, 18.404], [7.7, 9.964, 16.303], [3.361, 4.535, 17.292], [9.21, 7.941, 24.462], [6.817, 6.188, 22.457], [4.493, 4.435, 19.105], [7.127, 7.323, 16.258], [6.814, 9.691, 22.452], [1.594, 6.104, 20.407], [0.826, 0.854, 20.721], [5.586, 7.905, 20.808], [8.287, 4.669, 20.589], [6.818, 2.698, 22.455], [9.818, 7.999, 17.061], [9.443, 4.698, 18.728], [1.565, 6.186, 22.457], [2.816, 2.685, 24.043], [6.769, 7.942, 24.411], [7.198, 9.879, 20.415], [9.55, 2.703, 19.51], [8.065, 9.688, 24.036], [4.285, 9.684, 22.65], [0.151, 0.939, 22.936], [8.066, 2.687, 24.04], [5.628, 1.013, 20.7], [8.066, 6.188, 24.042], [2.814, 6.183, 24.045], [0.151, 7.938, 22.936], [3.959, 7.935, 24.468], [4.803, 0.847, 18.794], [3.964, 4.434, 24.469], [6.272, 3.948, 16.003], [5.4, 7.936, 22.94], [0.392, 7.96, 20.856], [4.288, 6.186, 22.657], [7.34, 8.673, 14.527], [1.517, 7.935, 24.412], [0.154, 4.439, 22.94], [2.817, 4.535, 20.108], [1.72, 9.563, 20.332], [9.21, 0.936, 24.461], [9.537, 9.69, 22.644], [5.195, 2.784, 18.153], [3.958, 0.93, 24.463], [1.568, 2.695, 22.456], [3.449, 10.01, 19.488], [0.358, 4.474, 20.844], [5.474, 9.382, 14.987], [4.533, 8.127, 19.075], [5.405, 4.438, 22.944], [8.286, 0.911, 20.993], [1.064, 2.728, 20.09], [4.17, 8.108, 16.972], [4.29, 2.688, 22.656], [1.564, 9.686, 22.454], [9.213, 4.436, 24.463], [5.399, 0.936, 22.938], [10.128, 0.495, 16.965], [9.574, 7.955, 19.199], [1.521, 4.438, 24.418], [2.831, 7.631, 20.014], [9.538, 6.188, 22.653], [2.117, 9.899, 16.713], [4.063, 9.457, 15.896], [5.888, 9.586, 18.806], [2.254, 3.191, 17.363], [1.894, 2.449, 15.979], [2.741, 2.148, 18.783], [10.274, 1.698, 14.687], [0.295, 6.261, 18.919], [8.319, 0.438, 17.442], [4.786, 5.889, 15.496], [8.185, 2.068, 16.472], [9.24, 5.217, 16.655], [0.696, 9.215, 18.666], [6.826, 2.97, 17.162], [6.277, 7.291, 13.591], [8.761, 6.802, 16.223], [0.394, 9.165, 15.029], [1.175, 7.916, 12.723], [5.343, 6.217, 18.814], [7.874, 5.41, 12.876], [0.549, 9.511, 16.803], [8.13, 8.03, 20.649], [0.798, 3.727, 18.139], [8.627, 9.804, 18.807], [8.24, 6.466, 18.707]]}, "run_times": ["melt and quench of 2 cells with the learned potential PET-MAD, 64 runs (169 atoms): 2,301 to 7,429 s each on 4 vCPUs (AMD EPYC, Intel Xeon).", "r²SCAN relaxation, 128 runs (169 atoms): 111 to 795 s each on 16 vCPUs (AMD EPYC, Intel Xeon).", "HSE06 single point, 4 runs (169 atoms): 723 to 1,147 s each on 16 vCPUs (AMD EPYC, Intel Xeon)."]}